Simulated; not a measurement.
{"material": "amorphous Si₃₈B₃₄Al₂₈ oxide", "family": "silicate glasses and oxynitrides", "design": {"base": "Si", "second": "Al", "second_percent": 28, "third": "B", "third_percent": 34, "fourth": null, "fourth_percent": 0, "nitrogen": 0}, "nominal_atomic_percent": {"Al": 10.41, "B": 12.64, "O": 62.83, "Si": 14.13}, "method": "One cell of this glass, which learned potentials quenched from the melt and DFT then relaxed. One cell's values scatter about the glass's. Springs kept the hot anions from pairing. So fast a quench leaves more disorder than a real glass has, and the composition may really crystallise or unmix. VASP then calculated the cells in r²SCAN+rVV10 at one k-point, without spin. A learned potential proposes how the ions follow a strain or a field, and directions in which it slides are pinned. That can leave one cell's modulus a fifth too high. The moduli are Voigt's averages, an upper bound. Neighbours are counted within 1.32 times the cation's usual distance to its three nearest anions, and their means are over the cations. The mean bond length averages each kind of bond's median. The formation energy is from the elements' crystals and molecules, with no correction. The electrons' responses are plain r²SCAN's. The spectrum is of independent electrons on a finer mesh, with the empty bands raised by HSE06's shift. Tauc's line is fitted where α is 30,000 to 200,000 per cm, and no gap is given where it ends well below the cells' lowest transitions. The index is at 633 nm, from ε∞ in a finite field, with that spectrum's dispersion.", "check_against_measurements": {"summary": "Against measurements on dense films and bulk glasses of oxides and oxynitrides, this method's mean error, and its root-mean-square error in a change, were: density 1% low and 5% (45 cases); Young's modulus 18% low and 21% (29 cases); index 1% high and 3% (34 cases); dielectric constant κ 3% low and 37% (76 cases); Tauc gap 13% low and 23% (31 cases, and 1 with no value). Over amorphous materials of all sorts, they were 1% high and 2% for 50 bond lengths, and 1% high and 13% for 53 coordination numbers. No formation energy or thermal conductivity was compared.", "properties": {"density": {"bar": "met", "least_change_taken_as_resolved": "12%"}, "Young's modulus": {"bar": "missed, with an error in a change of 21% (23% among films), against a bar of 11% and 64% for predicting no change", "least_change_taken_as_resolved": "26%"}, "refractive index": {"bar": "missed, with an error in a change of 4.1% among films, against a bar of 3.5% and 19% for predicting no change", "least_change_taken_as_resolved": "7%"}, "dielectric constant κ": {"bar": "missed, with an error in a change of 37% (45% among films), against a bar of 15% and 90% for predicting no change", "least_change_taken_as_resolved": "57%"}, "Tauc gap": {"bar": "missed, with an error in a change of 23%, against a bar of 9% and 39% for predicting no change", "least_change_taken_as_resolved": "26%"}, "mean bond length": {"bar": "missed, with an error in a change of 2.7% among films, against a bar of 2% and 22% for predicting no change", "least_change_taken_as_resolved": "4%"}, "mean coordination number": {"bar": "missed, with an error in a change of 13% (15% among films), against a bar of 10% and 69% for predicting no change", "least_change_taken_as_resolved": "17%"}}}, "atoms_in_the_cell": {"Al": 10, "B": 12, "O": 61, "Si": 14}, "density_g_per_cm3": 2.096, "youngs_modulus_gpa": 56.188, "mean_coordination": 3.75, "mean_bond_length_angstrom": 1.6, "formation_energy_ev_per_atom": -2.856, "static_dielectric_constant": 3.98, "refractive_index": 1.468, "tauc_gap_ev": 7.037, "bulk_modulus_gpa": 37.649, "shear_modulus_gpa": 22.452, "electronic_dielectric_constant": 2.131, "hse06_gap_between_levels_at_gamma_ev": 6.087, "failures": [], "structure_from_the_learned_potential": {"cubic_cell_side_angstrom": 11.212, "positions_angstrom": {"Al": [[6.793, 1.789, 6.672], [4.774, 3.282, 3.062], [2.05, 7.337, 10.45], [7.633, 7.527, 2.091], [2.051, 2.756, 9.934], [2.623, 7.881, 5.582], [2.382, 3.731, 1.102], [10.273, 3.45, 1.616], [4.273, 1.273, 0.393], [4.309, 2.16, 8.743]], "B": [[0.327, 9.453, 4.749], [6.355, 1.137, 2.242], [0.333, 5.116, 10.969], [6.504, 10.786, 4.465], [9.09, 5.401, 3.113], [6.058, 5.796, 3.784], [0.244, 3.831, 8.102], [8.587, 1.563, 9.014], [9.636, 5.851, 5.555], [1.428, 1.683, 7.909], [1.735, 9.069, 7.893], [0.17, 9.24, 9.008]], "O": [[0.629, 6.386, 11.007], [3.654, 4.75, 0.531], [3.916, 7.775, 4.462], [5.966, 0.503, 5.672], [0.832, 10.758, 4.774], [1.151, 8.423, 4.836], [3.472, 3.689, 9.275], [7.63, 9.625, 9.765], [1.011, 1.339, 6.712], [6.142, 0.425, 3.329], [10.277, 9.264, 9.721], [2.69, 2.17, 0.274], [7.473, 1.152, 1.475], [2.326, 6.281, 6.209], [10.187, 9.329, 4.626], [4.946, 2.042, 7.13], [3.199, 0.503, 5.624], [0.801, 3.583, 2.096], [6.463, 5.7, 5.078], [8.28, 8.912, 2.849], [9.944, 1.877, 1.092], [4.672, 8.822, 2.079], [5.624, 4.77, 3.05], [7.238, 7.8, 0.455], [6.152, 7.125, 3.22], [4.562, 2.533, 4.595], [6.576, 7.351, 9.143], [6.483, 5.118, 7.628], [9.514, 0.047, 2.931], [7.196, 3.241, 5.868], [1.177, 4.59, 4.536], [9.323, 0.453, 9.309], [10.872, 6.143, 6.059], [3.033, 3.592, 2.795], [3.848, 10.89, 0.778], [1.253, 8.291, 9.086], [5.757, 9.587, 4.422], [10.503, 4.565, 8.699], [5.057, 1.526, 10.098], [5.163, 9.041, 10.658], [10.211, 4.541, 0.03], [0.664, 9.996, 7.957], [2.709, 8.868, 7.078], [0.622, 2.578, 8.717], [7.644, 1.518, 8.082], [9.331, 6.11, 4.271], [1.005, 4.156, 7.067], [9.184, 10.614, 0.46], [2.72, 8.503, 0.29], [8.446, 6.012, 2.115], [2.573, 1.451, 8.635], [1.254, 4.092, 10.824], [7.865, 10.642, 4.811], [5.578, 5.062, 10.017], [9.53, 4.12, 2.985], [8.726, 5.327, 6.421], [1.456, 1.979, 4.223], [8.165, 5.314, 9.686], [8.883, 2.737, 9.696], [5.254, 2.015, 1.821], [3.178, 6.3, 9.66]], "Si": [[4.07, 9.312, 0.646], [7.197, 4.807, 6.203], [3.983, 5.039, 10.196], [5.063, 8.418, 3.582], [1.069, 5.389, 5.953], [9.043, 10.292, 10.113], [8.954, 9.986, 3.807], [6.637, 8.456, 10.359], [1.628, 0.781, 5.296], [1.58, 3.42, 3.558], [9.037, 0.623, 1.512], [4.551, 1.358, 5.632], [6.702, 5.756, 9.096], [9.328, 4.252, 9.804]]}}, "structure_relaxed_by_dft": {"cubic_cell_side_angstrom": 11.189, "positions_angstrom": {"Al": [[6.77, 1.788, 6.665], [4.765, 3.281, 3.046], [2.042, 7.325, 10.417], [7.605, 7.518, 2.072], [2.035, 2.736, 9.923], [2.637, 7.86, 5.59], [2.37, 3.728, 1.102], [10.246, 3.447, 1.614], [4.264, 1.274, 0.401], [4.295, 2.141, 8.73]], "B": [[0.332, 9.416, 4.731], [6.351, 1.13, 2.232], [0.33, 5.108, 10.942], [6.49, 10.764, 4.467], [9.075, 5.391, 3.111], [6.052, 5.783, 3.775], [0.243, 3.816, 8.092], [8.564, 1.567, 9.006], [9.633, 5.845, 5.56], [1.423, 1.659, 7.891], [1.744, 9.068, 7.867], [0.173, 9.228, 8.972]], "O": [[0.624, 6.38, 10.965], [3.639, 4.748, 0.531], [3.917, 7.737, 4.457], [5.952, 0.506, 5.656], [0.824, 10.727, 4.745], [1.165, 8.389, 4.842], [3.46, 3.671, 9.259], [7.616, 9.612, 9.745], [1.005, 1.324, 6.691], [6.14, 0.417, 3.319], [10.267, 9.249, 9.694], [2.682, 2.163, 0.283], [7.463, 1.14, 1.455], [2.344, 6.272, 6.241], [10.168, 9.285, 4.601], [4.928, 2.037, 7.114], [3.187, 0.503, 5.581], [0.79, 3.604, 2.095], [6.452, 5.694, 5.07], [8.245, 8.906, 2.827], [9.94, 1.87, 1.089], [4.666, 8.796, 2.074], [5.625, 4.76, 3.035], [7.201, 7.778, 0.439], [6.151, 7.114, 3.213], [4.552, 2.545, 4.583], [6.541, 7.346, 9.106], [6.457, 5.102, 7.613], [9.494, 0.051, 2.934], [7.189, 3.229, 5.852], [1.191, 4.608, 4.533], [9.314, 0.46, 9.294], [10.865, 6.137, 6.079], [3.026, 3.588, 2.788], [3.837, 10.873, 0.799], [1.268, 8.288, 9.059], [5.734, 9.567, 4.425], [10.484, 4.555, 8.692], [5.051, 1.515, 10.086], [5.144, 9.044, 10.629], [10.185, 4.533, 0.039], [0.664, 9.987, 7.917], [2.732, 8.871, 7.067], [0.614, 2.554, 8.7], [7.616, 1.518, 8.076], [9.35, 6.093, 4.265], [1.016, 4.142, 7.063], [9.179, 10.583, 0.459], [2.715, 8.48, 0.29], [8.427, 6.009, 2.115], [2.567, 1.428, 8.619], [1.246, 4.079, 10.8], [7.853, 10.611, 4.815], [5.57, 5.053, 10.011], [9.486, 4.094, 2.984], [8.709, 5.313, 6.411], [1.434, 1.986, 4.207], [8.149, 5.325, 9.662], [8.849, 2.741, 9.694], [5.245, 2.009, 1.817], [3.172, 6.29, 9.626]], "Si": [[4.06, 9.296, 0.649], [7.182, 4.795, 6.194], [3.971, 5.026, 10.171], [5.058, 8.394, 3.579], [1.086, 5.383, 5.964], [9.033, 10.272, 10.088], [8.937, 9.96, 3.799], [6.612, 8.447, 10.321], [1.609, 0.778, 5.268], [1.574, 3.431, 3.554], [9.03, 0.619, 1.505], [4.534, 1.363, 5.613], [6.682, 5.749, 9.076], [9.303, 4.255, 9.792]]}}, "run_times": ["melt and quench on the learned potential PET-MAD-S 1.6, 6 runs (97 to 102 atoms): 2,773 to 7,782 s each on 4 vCPUs (AMD EPYC, Intel Xeon).", "r²SCAN+rVV10 relaxation in VASP, 6 runs (97 to 102 atoms): 189 to 561 s each on 16 vCPUs (AMD EPYC, Intel Xeon).", "r²SCAN response to a field in VASP, 4 runs (97 to 102 atoms): 682 to 1,492 s each on 16 vCPUs (AMD EPYC, Intel Xeon).", "r²SCAN response to a field in VASP (again, by damped steps, as the Born charges had missed their sum rule), 3 runs (97 to 102 atoms): 1,455 to 2,037 s each on 16 vCPUs (AMD EPYC, Intel Xeon).", "r²SCAN+rVV10 force constants in VASP, 4 runs (97 to 102 atoms): 389 to 503 s each on 16 vCPUs (AMD EPYC, Intel Xeon).", "r²SCAN+rVV10 elastic constants in VASP, 6 runs (97 to 102 atoms): 783 to 1,058 s each on 16 vCPUs (AMD EPYC, Intel Xeon).", "HSE06 levels in VASP, 4 runs (97 to 102 atoms): 100 to 159 s each on 16 vCPUs (AMD EPYC, Intel Xeon).", "r²SCAN optical spectrum in VASP, 4 runs (97 to 102 atoms): 415 to 799 s each on 16 vCPUs (AMD EPYC, Intel Xeon)."]}